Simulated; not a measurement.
{"property": "core-level binding energies and their shifts (XPS)", "surface": "bare NiSi(010), in the setting Pnma, whose b is the shortest axis", "species": "Cr(CO)6 (hexacarbonylchromium), after a reaction on the surface. It is split into C5CrO5 (bonded to the surface's Ni and Si) and CO (bonded to the surface's Ni). Within the adsorbate 1 Cr–C bond opened.", "structure_from": "r²SCAN+rVV10 in our DFT code relaxed it, after a search with a learned potential. That search was for the whole adsorbate and met this product on the way, so other products may lie lower, and the barrier to it wasn't calculated. In that functional it lies at -1.97 eV from the clean slab and the free adsorbate.", "series": ["Core levels of the products of the adsorption of the metal carbonyls on bare NiSi(010), in the setting Pnma, whose b is the shortest axis, changing the metal", "Core levels of the products of the adsorption of Cr(CO)6 on bare silicides and aluminides, changing the compound"], "slab": "The slab was cut from the bulk crystal, with 5 atomic layers. The lowest 2 are held at the bulk's places. Here its cell has 40 Ni, 40 Si, Cr, 6 C and 6 O in all, on 1.13 nm², which makes 0.89 of the added species per nm². This five-layer slab takes a (1×2) distortion of up to 0.5 Å, which is calculated and not a measured one, and an adsorbate can change it. The clean face is metastable, as a rearranged form of a slab of 80 atoms lies about 0.1 eV lower in r²SCAN+rVV10.", "definition": "A binding energy is the energy that takes one electron out of that atom's core shell, with the other electrons relaxed and the nuclei held, as in the main line of an X-ray photoelectron spectrum (XPS). It counts from the Fermi level. For a shift from a gas, the clean face's work function is added. A shift is this line less the other, so that a positive one is a higher binding energy. Its initial-state part is the change in the depth of the shell's Kohn–Sham level without a hole, and its final-state part is the rest, which is negative where the hole is better screened. Satellites, multiplets and vibrations are left out.", "method": "Plane-wave PAW DFT in VASP 6.6.1, in r²SCAN, RPBE and PBEsol, all on that one structure, with a cutoff of 450 eV, real-space projectors, Gaussian smearing of 0.15 eV, a shifted 3×3 mesh, and the Coulomb kernel cut off across the vacuum. The PAW files are Ni, Si_GW, Cr_sv, C and O. Each energy is the difference of two self-consistent total energies, with and without the hole (ΔSCF). The hole is spherical and has no spin, and the rest of the core is frozen. The runs have no spin. The electron goes to the Fermi level. Our own classical correction, for a charge and its mirror image with the calculated dipole, takes out the repulsion of the hole's periodic images. Charges are Bader's, from critic2, and count the hole's own. They're only a rough guide to a shift, since a hole makes its atom's basin swell, and the border between two atoms of one element moves easily. So a species' gain of Bader electrons overstates what the hole draws from the slab, most of all where its atom is bonded to the surface. A bond here is a distance within about 0.4 Å of the sum of two covalent radii.", "scale": "The calculation gives only differences, so each functional is made to match one measured line of each element, which no shift depends on: Cr 2p3/2 at 574.26 eV from the Fermi level in chromium (as given by NIST Technical Note 1289); O 1s at 539.9 eV in H2O gas (as given by Ozaki et al., 2016); C 1s at 290.84 eV in CH4 gas (as given by Wang and Chong, 2025); Ni 2p3/2 at 852.8 eV from the Fermi level in NiAl (as given by Hsu et al., 1988); Si 2p3/2 at 107.1 eV in SiH4 gas (our estimate from the 107.3 eV that Ozaki et al., 2016 give for Si 2p, which we take for the doublet's centre).", "known_errors": "Our lab check was on faces of metals, clean and with atoms or small molecules. r²SCAN missed 19 measured shifts of the substrate's own top atoms by 0.07 eV on average, or 20% of their mean size (RPBE by 0.06 eV and PBEsol by 0.06 eV), and by 0.1 at most, and had the right sign in 15 of the 15 of 0.2 eV or more. It missed 34 binding energies by 0.20 eV on average, or 0.05% (RPBE by 0.26 eV and PBEsol by 0.27 eV), and by 0.7 at most. In a change of those from one species or surface to another it missed by 0.29 eV, or 23% of the changes' mean size. That met our own marks. It had no case like this one, with such a species on this sort of substrate, so these values' errors may be larger. A transition metal's own line in a compound is less sure: r²SCAN missed 6 measured shifts of Ti, Cr, Fe and Co between gases by 0.45 eV on average, or 18% (HSE06 by 0.30 eV). The scale of Cr and Ni is set in a metallic crystal, and carries over to other materials less well. On such scales r²SCAN's binding energies of gases were off from measurements by -0.1 to +0.1 eV for Sn, -1.2 to -0.3 eV for Ti, -1.1 to -0.3 eV for Cr, +0.3 to +0.4 eV for Fe and +0.2 to +0.9 eV for Co (at most 0.3%), and no other element was tested. A distance between such a line and another element's has that error too, and shifts between like compounds should be surer. On the molecules by which we chose the PAW files, r²SCAN's shifts differed on average from those of all-electron PySCF, whose whole core relaxes, by 0.07 eV for Cr (1%; 2 molecules; 0.01 eV in the final-state part alone), 0.03 eV for O (2%; 8 molecules; 0.05 eV in the final-state part alone), 0.05 eV for C (1%; 10 molecules; 0.03 eV in the final-state part alone), 0.08 eV for Ni (8%; 3 molecules; 0.23 eV in the final-state part alone) and 0.18 eV for Si (7%; 6 molecules; 0.11 eV in the final-state part alone). In tests on Al, Cu or Ru, a line moved by 0.02 eV on average and 0.07 at most with the holes twice as far apart, at the same coverage (6 holes, in PBEsol); by 0.01 eV on average and 0.02 at most with a finer k-mesh (6 holes, in PBEsol); by 0.04 eV on average and 0.14 at most with a cutoff of 600 eV and exact projectors (6 holes, in r²SCAN). At the top of a tall species the holes' distance moved one by 0.11 eV. No thicker slab of a metal was tested. No shift of a surface species from a free molecule was checked against measurements, and such a one also has the error of the face's vacuum level. The lines are for this coverage, and include the field of the species in the other cells. In three PBEsol tests outside metals, a quarter of the coverage moved a line by 0.14 to 0.37 eV, or 14 to 27% of the species' change to the vacuum level. A line also depends on its structure: bonds 0.02 Å shorter moved one molecule's Hf 4f by 0.22 eV.", "substrate": {"about": "Its own lines are of a hole in a supercell of 96 atoms of the bulk crystal, at the slab's calculated lattice. The scales' crystals have lattices of their own, so even a pure metal's line can differ a little from the one that sets its scale.", "binding_energy_eV": {"Ni 2p3/2": {"r²SCAN": 853.74, "RPBE": 853.68, "PBEsol": 853.66}, "Si 2p3/2": {"r²SCAN": 99.57, "RPBE": 99.68, "PBEsol": 99.77}}, "clean_face's_work_function_eV": {"r²SCAN": 4.72, "RPBE": 4.54, "PBEsol": 4.73}, "work_function_with_the_species_in_r²SCAN_eV": 5.13}, "lines": [{"line": "Cr 2p3/2", "atom": "Cr1", "which_is": "Cr in C5CrO5, bonded to 5 C, and to Si and Ni of the surface", "atoms_like_it_with_itself": 1, "bond_lengths_ang": {"C": [1.76, 1.85, 1.87, 1.96, 2.04], "surface Si": [2.63], "surface Ni": [2.79]}, "height_over_the_clean_face's_outermost_heavy_atom_ang": 2.2, "binding_energy_eV": {"r²SCAN": 574.6, "RPBE": 574.62, "PBEsol": 574.58}, "shifts": [{"from": "free Cr(CO)6's Cr bonded to 6 C", "eV": {"r²SCAN": -2.35, "RPBE": -2.43, "PBEsol": -2.39}, "initial-state_part_in_r²SCAN_eV": 0.1, "final-state_part_in_r²SCAN_eV": -2.45}], "in_r²SCAN": {"bader_charge_without_and_with_the_hole_e": [1.11, 0.85], "species'_gain_of_bader_electrons_with_the_hole": 0.88, "correction_for_the_hole's_images_already_included_eV": -0.01}}, {"line": "O 1s", "atom": "O2", "which_is": "O in C5CrO5, bonded to C, and to Si of the surface", "atoms_like_it_with_itself": 1, "bond_lengths_ang": {"C": [1.21], "surface Si": [1.88]}, "height_over_the_clean_face's_outermost_heavy_atom_ang": 1.6, "binding_energy_eV": {"r²SCAN": 533.27, "RPBE": 533.15, "PBEsol": 533.28}, "shifts": [{"from": "free Cr(CO)6's O bonded to C", "eV": {"r²SCAN": -1.92, "RPBE": -1.99, "PBEsol": -1.89}, "initial-state_part_in_r²SCAN_eV": 0.5, "final-state_part_in_r²SCAN_eV": -2.42}], "in_r²SCAN": {"bader_charge_without_and_with_the_hole_e": [-1.37, -0.86], "species'_gain_of_bader_electrons_with_the_hole": 0.69, "correction_for_the_hole's_images_already_included_eV": -0.01}}, {"line": "C 1s", "atom": "C3", "which_is": "C in CO, bonded to O, and to Ni of the surface", "atoms_like_it_with_itself": 1, "bond_lengths_ang": {"O": [1.14], "surface Ni": [1.79]}, "height_over_the_clean_face's_outermost_heavy_atom_ang": 1.9, "binding_energy_eV": {"r²SCAN": 286.14, "RPBE": 285.95, "PBEsol": 286.18}, "shifts": [{"from": "free Cr(CO)6's C bonded to O and Cr", "eV": {"r²SCAN": -2.7, "RPBE": -2.73, "PBEsol": -2.65}, "initial-state_part_in_r²SCAN_eV": -0.14, "final-state_part_in_r²SCAN_eV": -2.56}], "in_r²SCAN": {"bader_charge_without_and_with_the_hole_e": [0.97, 0.32], "species'_gain_of_bader_electrons_with_the_hole": 1.08, "correction_for_the_hole's_images_already_included_eV": 0.0}}, {"line": "C 1s", "atom": "C4", "which_is": "C in C5CrO5, bonded to O and Cr, and to Ni of the surface", "atoms_like_it_with_itself": 1, "bond_lengths_ang": {"O": [1.16], "Cr": [2.04], "surface Ni": [1.98]}, "height_over_the_clean_face's_outermost_heavy_atom_ang": 2.2, "binding_energy_eV": {"r²SCAN": 285.85, "RPBE": 285.74, "PBEsol": 285.97}, "shifts": [{"from": "free Cr(CO)6's C bonded to O and Cr", "eV": {"r²SCAN": -2.99, "RPBE": -2.94, "PBEsol": -2.86}, "initial-state_part_in_r²SCAN_eV": -0.16, "final-state_part_in_r²SCAN_eV": -2.83}], "in_r²SCAN": {"bader_charge_without_and_with_the_hole_e": [0.8, 0.13], "species'_gain_of_bader_electrons_with_the_hole": 0.98, "correction_for_the_hole's_images_already_included_eV": 0.0}}, {"line": "O 1s", "atom": "O5", "which_is": "O in C5CrO5, bonded to C", "atoms_like_it_with_itself": 4, "bond_lengths_ang": {"C": [1.15]}, "height_over_the_clean_face's_outermost_heavy_atom_ang": 3.1, "binding_energy_eV": {"r²SCAN": 532.52, "RPBE": 532.44, "PBEsol": 532.54}, "shifts": [{"from": "free Cr(CO)6's O bonded to C", "eV": {"r²SCAN": -2.67, "RPBE": -2.69, "PBEsol": -2.63}, "initial-state_part_in_r²SCAN_eV": -0.42, "final-state_part_in_r²SCAN_eV": -2.25}], "in_r²SCAN": {"bader_charge_without_and_with_the_hole_e": [-1.16, -0.73], "species'_gain_of_bader_electrons_with_the_hole": 0.81, "range_of_the_like_atoms'_initial-state_shifts_from_this_one_eV": [-0.34, 0.22], "correction_for_the_hole's_images_already_included_eV": -0.02}}, {"line": "C 1s", "atom": "C6", "which_is": "C in C5CrO5, bonded to O and Cr", "atoms_like_it_with_itself": 4, "bond_lengths_ang": {"O": [1.15], "Cr": [1.87]}, "height_over_the_clean_face's_outermost_heavy_atom_ang": 2.7, "binding_energy_eV": {"r²SCAN": 286.26, "RPBE": 286.08, "PBEsol": 286.3}, "shifts": [{"from": "free Cr(CO)6's C bonded to O and Cr", "eV": {"r²SCAN": -2.58, "RPBE": -2.6, "PBEsol": -2.54}, "initial-state_part_in_r²SCAN_eV": -0.1, "final-state_part_in_r²SCAN_eV": -2.48}], "in_r²SCAN": {"bader_charge_without_and_with_the_hole_e": [0.85, 0.21], "species'_gain_of_bader_electrons_with_the_hole": 0.88, "range_of_the_like_atoms'_initial-state_shifts_from_this_one_eV": [-0.05, 0.27], "correction_for_the_hole's_images_already_included_eV": -0.01}}, {"line": "O 1s", "atom": "O7", "which_is": "O in CO, bonded to C", "atoms_like_it_with_itself": 1, "bond_lengths_ang": {"C": [1.14]}, "height_over_the_clean_face's_outermost_heavy_atom_ang": 2.9, "binding_energy_eV": {"r²SCAN": 532.67, "RPBE": 532.6, "PBEsol": 532.69}, "shifts": [{"from": "free Cr(CO)6's O bonded to C", "eV": {"r²SCAN": -2.52, "RPBE": -2.54, "PBEsol": -2.48}, "initial-state_part_in_r²SCAN_eV": -0.13, "final-state_part_in_r²SCAN_eV": -2.39}], "in_r²SCAN": {"bader_charge_without_and_with_the_hole_e": [-1.13, -0.72], "species'_gain_of_bader_electrons_with_the_hole": 0.97, "correction_for_the_hole's_images_already_included_eV": -0.01}}, {"line": "Ni 2p3/2", "atom": "Ni8", "which_is": "surface Ni bonded to 4 Si, and to C of the species", "atoms_like_it_with_itself": 1, "bond_lengths_ang": {"Si": [2.26, 2.32, 2.38, 2.39], "species C": [1.98]}, "height_over_the_clean_face's_outermost_heavy_atom_ang": 0.3, "binding_energy_eV": {"r²SCAN": 853.32, "RPBE": 853.29, "PBEsol": 853.3}, "shifts": [{"from": "the substrate's own line", "eV": {"r²SCAN": -0.42, "RPBE": -0.39, "PBEsol": -0.37}, "initial-state_part_in_r²SCAN_eV": -0.38, "final-state_part_in_r²SCAN_eV": -0.04}], "in_r²SCAN": {"bader_charge_without_and_with_the_hole_e": [-0.28, 0.04], "correction_for_the_hole's_images_already_included_eV": 0.0}}, {"line": "Ni 2p3/2", "atom": "Ni9", "which_is": "surface Ni bonded to 4 Si, and to C of the species", "atoms_like_it_with_itself": 1, "bond_lengths_ang": {"Si": [2.27, 2.32, 2.34, 2.38], "species C": [1.79]}, "height_over_the_clean_face's_outermost_heavy_atom_ang": 0.2, "binding_energy_eV": {"r²SCAN": 853.75, "RPBE": 853.69, "PBEsol": 853.68}, "shifts": [{"from": "the substrate's own line", "eV": {"r²SCAN": 0.01, "RPBE": 0.01, "PBEsol": 0.02}, "initial-state_part_in_r²SCAN_eV": 0.01, "final-state_part_in_r²SCAN_eV": 0.0}], "in_r²SCAN": {"bader_charge_without_and_with_the_hole_e": [-0.29, 0.02], "correction_for_the_hole's_images_already_included_eV": 0.0}}, {"line": "Si 2p3/2", "atom": "Si10", "which_is": "surface Si bonded to 4 Ni and Si, and to O of the species", "atoms_like_it_with_itself": 1, "bond_lengths_ang": {"Ni": [2.23, 2.33, 2.36, 2.41], "Si": [2.43], "species O": [1.88]}, "height_over_the_clean_face's_outermost_heavy_atom_ang": -0.1, "binding_energy_eV": {"r²SCAN": 100.05, "RPBE": 100.09, "PBEsol": 100.19}, "shifts": [{"from": "the substrate's own line", "eV": {"r²SCAN": 0.48, "RPBE": 0.41, "PBEsol": 0.42}, "initial-state_part_in_r²SCAN_eV": 0.39, "final-state_part_in_r²SCAN_eV": 0.09}], "in_r²SCAN": {"bader_charge_without_and_with_the_hole_e": [0.74, 0.03], "correction_for_the_hole's_images_already_included_eV": 0.0}}, {"line": "Ni 2p3/2", "atom": "Ni11", "which_is": "surface Ni bonded to 5 Si, and to Cr of the species", "atoms_like_it_with_itself": 1, "bond_lengths_ang": {"Si": [2.33, 2.34, 2.35, 2.47, 2.57], "species Cr": [2.79]}, "height_over_the_clean_face's_outermost_heavy_atom_ang": 0.1, "binding_energy_eV": {"r²SCAN": 852.98, "RPBE": 852.95, "PBEsol": 852.96}, "shifts": [{"from": "the substrate's own line", "eV": {"r²SCAN": -0.76, "RPBE": -0.73, "PBEsol": -0.71}, "initial-state_part_in_r²SCAN_eV": -0.56, "final-state_part_in_r²SCAN_eV": -0.2}], "in_r²SCAN": {"bader_charge_without_and_with_the_hole_e": [-0.25, 0.08], "correction_for_the_hole's_images_already_included_eV": 0.0}}, {"line": "Si 2p3/2", "atom": "Si12", "which_is": "surface Si bonded to 4 Ni and Si, and to Cr of the species", "atoms_like_it_with_itself": 1, "bond_lengths_ang": {"Ni": [2.32, 2.35, 2.4, 2.49], "Si": [2.47], "species Cr": [2.63]}, "height_over_the_clean_face's_outermost_heavy_atom_ang": 0.2, "binding_energy_eV": {"r²SCAN": 99.46, "RPBE": 99.58, "PBEsol": 99.72}, "shifts": [{"from": "the substrate's own line", "eV": {"r²SCAN": -0.1, "RPBE": -0.1, "PBEsol": -0.04}, "initial-state_part_in_r²SCAN_eV": 0.11, "final-state_part_in_r²SCAN_eV": -0.21}], "in_r²SCAN": {"bader_charge_without_and_with_the_hole_e": [0.29, -0.46], "correction_for_the_hole's_images_already_included_eV": 0.0}}], "agreement_of_the_functionals": {"shifts_whose_sign_they_agree_on": 10, "shifts_whose_sign_they_disagree_on": 0, "other_shifts_within_0.1_eV_of_zero_in_one_or_more": 2, "their_mean_span": "0.07 eV, or 4% of the shifts' mean size"}, "clean_face's_top_atoms'_binding_energies_in_r²SCAN_eV": ["Si bonded to 4 Ni and Si, 0.0 Å deep: 98.99", "Ni bonded to 4 Si, 0.0 Å deep: 852.90", "Si bonded to 5 Ni, 0.0 Å deep: 99.49", "Ni bonded to 5 Si, 0.1 Å deep: 852.82", "Ni bonded to 6 Si, 1.4 Å deep: 853.49", "Si bonded to 6 Ni and Si, 1.7 Å deep: 99.35", "Ni bonded to 6 Si, 2.0 Å deep: 853.55"], "structure": {"about": "In Å, with z along the outward normal. The atoms with lines are numbered, and the rest of the species and the slab's nearest atoms follow.", "cell_ang": [[10.179, 0.0, 0.0], [0.0, 11.095, 0.0], [0.0, 0.0, 22.0]], "atoms": ["Cr1 0.00 0.00 0.00", "O2 1.28 2.62 -0.59", "C3 -3.95 -0.56 -0.31", "C4 1.73 -1.09 0.02", "O5 -2.26 1.75 0.94", "C6 -1.46 1.03 0.53", "O7 -4.39 -0.45 0.74", "Ni8 1.69 -0.83 -1.95", "Ni9 -3.34 -0.83 -1.97", "Si10 0.91 3.40 -2.26", "Ni11 -0.77 -1.61 -2.14", "Si12 -1.52 0.61 -2.06", "C 0.46 0.09 1.79", "O 0.75 0.18 2.89", "C 0.81 1.52 -0.37", "O 2.52 -1.65 0.65", "C -0.93 -1.70 0.34", "O -1.45 -2.60 0.83", "Ni -0.80 4.82 -2.24", "Si 3.41 0.59 -2.36", "Si -2.38 -1.71 -3.83", "Si 2.67 -1.75 -3.84", "Ni -0.67 2.28 -3.55", "Si -4.73 0.05 -3.63", "Si 1.03 -3.10 -2.30", "Ni 1.79 5.59 -2.36", "Si 0.28 0.04 -3.65", "Si -4.09 -3.07 -2.29", "Ni 1.86 1.72 -3.70", "Si 2.84 3.93 -3.65", "Ni -3.18 1.73 -3.53", "Ni -0.67 -3.16 -4.16", "Si -1.53 -4.07 -2.25", "Ni -5.85 -1.53 -2.35", "Si 0.18 5.82 -3.93", "Si 0.92 2.85 -5.45", "Ni -0.78 -0.99 -5.47", "Si -1.61 1.20 -5.40", "Ni -3.29 -0.32 -5.46", "Si -2.30 3.93 -3.66", "Ni 1.79 -0.32 -5.46"]}, "run_times": ["the ground state of a slab in VASP, in PBEsol and then RPBE and then r²SCAN (93 atoms): 1,912 s on 16 vCPUs (AMD EPYC).", "a core hole of a slab in VASP, in PBEsol and then RPBE and then r²SCAN, 12 runs (93 atoms): 1,525 to 3,193 s each on 16 vCPUs (AMD EPYC, Intel Xeon)."]}